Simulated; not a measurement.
{"formula": "Y3Ni2In3", "space_group": "P-62m", "property": "surface energy and work function", "of": {"face": "(1 1 -2 1)", "terminations": ["half a plane of In, with Y at 0.48 Å beneath it as cut", "half a plane of In, with 2 Ni at 1.24 Å beneath it as cut"]}, "method": {"name": "r²SCAN on a slab", "program": "dft", "known_error": "In our r²SCAN tests, work functions were 0.2 eV too low on average and up to 0.7 (37 faces of 16 crystals), and five elements' mean surface energies within 21% of measurement; compounds' are untested."}, "notes": ["The slab has no spin, so any moment that Ni would take up at the face is left out.", "The surface stress is rough: in our test on one face of a metal, it went from 0.8 to 1.9 N/m with the mesh and the thickness.", "The cut leaves half of one plane on each side, and a face that ends in a whole plane can have very different values.", "The cut breaks 14.8 Y–In (3.14 to 3.28 Å), 8.9 Y–Ni (2.89 Å), 5.9 In–In (3.08 to 3.65 Å), 4.4 Ni–In (2.91 Å) and 4.4 Y–Y (3.65 Å) bonds per nm², for the two new faces together.", "The slab's two sides differ, so its energy and stress are their means, and any pair of numbers is in the order of the terminations.", "The slab is bare and stoichiometric. A learned potential (PET-OMat) chose its cut and starting positions, from which r²SCAN relaxed it, with its middle held. A reconstruction may have been missed, and no other thickness was tried."], "values": {"mean_surface_energy_J_per_m2": 1.14, "work_function_eV": [3.55, 3.56], "mean_tensile_surface_stress_averaged_over_directions_N_per_m": 0.6, "outer_atoms_move_out_from_slab_middle_A": [{"In": -0.18}, {"In": -0.71}]}, "structure": {"cell": {"a": 7.466, "c": 3.646}, "sites": [["Y", "3f", 0.4199, 0, 0], ["Ni", "2d", "1/3", "2/3", 0.5], ["In", "3g", 0.7617, 0, 0.5]], "relaxed_in": "r²SCAN", "starting_structure": "a calculated one from the Alexandria database", "slab": {"atoms": 64, "thickness_A": 10.4, "surface_cell": {"a": 8.31, "b": 16.62, "gamma": 77.8}}}, "ground_state": {"method": "r²SCAN", "program": "dft", "energy_above_hull_meV_per_atom": 48, "magnetic_order": "none"}, "notes_on_the_results": {"notes": ["Another cut of this face gives 1.11 J/m², as the mean of its two sides."]}, "run_times": {"this_property": ["The learned potential PET-OMat, first guess at the structure, which DFT may not use (8 atoms): 7 s on 4 vCPUs (Intel Xeon).", "The learned potential PET-OMat, screening and relaxations of candidate slabs, 3 runs (at most 112 atoms): from 37 s (1 face) to 2.1 min (9 faces) on 16 vCPUs, summing to 3.7 min.", "r²SCAN relaxation in a fixed cell, 6 runs (cell with vacuum): from 20 s (16 atoms, 50 k-points, 5 steps) to 4.2 min (64 atoms, 15 k-points, 6 steps) on 16 vCPUs (AMD EPYC), summing to 7.2 min.", "r²SCAN single point, 8 runs: from 28 s (16 atoms, 120 k-points, cell with vacuum) to 7.5 min (64 atoms, 28 k-points, cell with vacuum) on 16 vCPUs, summing to 14 min.", "r²SCAN single point, 3 runs (8 atoms): from 2.4 min (1,225 k-points) to 2.5 min (1,350 k-points) on 4 vCPUs (Intel Xeon), summing to 7.3 min.", "Together these used 7.0 vCPU-hours.", "These runs were for 6 cuts of its faces together."]}}